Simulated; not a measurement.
{"formula": "Rb2SbF5", "space_group": "Cmcm", "property": "large polarons", "method": {"name": "r²SCAN, by Fröhlich's model and Feynman's solution of it, from the band masses, the Born charges and the vibrations at Γ", "program": "dft", "known_error": "In our tests on six simple semiconductors and halides, the electrons' coupling lay within 20% of the value that follows from measurements in five (listed by Devreese, arXiv:cond-mat/0004497) and was half of it in CuCl (whose measured phonon we took from memory), and holes, edges of d or f bands and compounds of Pb, Bi or Po weren't tested."}, "notes": ["Spin–orbit coupling is left out. Where an edge is made of the levels of Sb, other than s levels, it can change that carrier's mass severalfold, and the other values change with the mass.", "Masses are in electron masses, at the polar phonons' energy from each band edge, and α is the Fröhlich coupling. The model leaves out short-range forces, which can trap a carrier whatever its α.", "Here k is in the reciprocal vectors of the cell that is given.", "The remaining notes are on the crystal's structure and ground state.", "The gap of a halide in r²SCAN is typically 25 to 35% too narrow, by our tests."], "caution": "Some of these results are doubtful; see the notes after them.", "values": {"electron_frohlich_coupling": 6.42, "electron_polaron_binding_meV": null, "electron_polaron_mass_m_e": null, "hole_frohlich_coupling": 20.7, "hole_polaron_binding_meV": null, "hole_polaron_mass_m_e": null, "mean_longitudinal_polar_phonon_meV": 33}, "structure": {"cell": {"a": 6.403, "b": 13.658, "c": 6.821}, "sites": [["Rb", "4c", 0, 0.0572, 0.25], ["Rb", "4c", 0, 0.7415, 0.25], ["Sb", "4c", 0, 0.411, 0.25], ["F", "4c", 0, 0.2673, 0.25], ["F", "16h", 0.2317, 0.3829, 0.0417]], "relaxed_in": "r²SCAN", "starting_structure": "a calculated one from the Materials Cloud three-dimensional crystals database, as copied in the data set Massive Atomic Diversity"}, "ground_state": {"method": "r²SCAN", "program": "dft", "energy_above_hull_meV_per_atom": 0, "magnetic_order": "none"}, "notes_on_the_results": {"notes": ["ε∞ is 2.32 and ε₀ is 6.89, and 1/ε∞ − 1/ε₀, as a mean over directions, is 0.285. The longitudinal polar modes that screen most lie between 15 and 66 meV. One mean stands for them only roughly.", "Electrons, at a point near k = (0, 1, 0.21): the conductivity mass is 1.1, and α uses ⟨√m⟩² = 1.1. Summed over the polar modes, α is 6.42, and with a mean phonon of 32 meV the length √(ħ/2mω) is 10.4 Å. The polaron is bound by 237 meV, and its mass is 11. The polaron's binding and mass count as no value, since so strongly coupled a carrier may well trap itself and hop, which a large polaron's model doesn't describe.", "Holes, at Γ: the conductivity mass is 8.6, and α uses ⟨√m⟩² = 12. Summed over the polar modes, α is 20.72, and with a mean phonon of 33 meV the length √(ħ/2mω) is 3.1 Å. The polaron is bound by 1610 meV, and its mass is 160000. With the band's anisotropy, the coupling is taken to add to the polaron's mass as α = 31.46 would in a round band. By direction and band, the masses run from about 4.5 to 210 or more, so one mass stands for them only roughly. The polaron's binding and mass count as no value, since so strongly coupled a carrier may well trap itself and hop, which a large polaron's model doesn't describe."]}, "run_times": {"this_property": ["r²SCAN DFPT Γ-point phonons, permittivity and Born charges with their ground state (16 atoms, 36 k-points, further k-points of its own for the field's response): 29 s on 16 vCPUs (AMD EPYC).", "r²SCAN single point with band energies, 2 runs (16 atoms, 36 k-points): 10 s (bands at 56 k-points) and 12 s (bands at 106 k-points) on 16 vCPUs (AMD EPYC).", "r²SCAN single point with band energies, 2 runs (16 atoms, 36 k-points): 9 s (bands at 1 k-point) and 10 s (bands at 8 k-points) on 4 vCPUs (AMD EPYC).", "Together these used 15 vCPU-minutes."]}}